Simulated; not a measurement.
{"defect": "Al in place of Ti", "place": "in the electrode's outer plane at interface 1", "stack": "monoclinic HfO₂(001) between Ti₃AlC(001) electrodes", "series": ["The electrode's outermost Ti site at interface 1, in a stack of monoclinic HfO₂(001) between Ti₃AlC(001) electrodes, by what takes it", "Al in place of Ti, in a stack of monoclinic HfO₂(001) between Ti₃AlC(001) electrodes, by its depth"], "model": "The clean cell has 276 atoms and an area of 132 Å², with sides of 11.5 and 11.6 Å. It repeats the electrode and the oxide with no vacuum, so it's a shorted capacitor with two interfaces, whose outer planes of metal are 18.8 Å apart. The electrode is 5 atomic planes of cubic antiperovskite Ti₃AlC(001), ending in its planes of Ti and Al, as a stand-in for TiAlC. It's strained by −1.7% and −3.0% in the plane, to fit the oxide, which has r²SCAN's lattice. The oxide has its exact formula, with no further oxygen for the electrode. From interface 1 to 2, its planes of 10 cations have 10, 20, 20, 20, 20, 20 and 10 O atoms before, between and after them. The learned potential PET-MAD annealed its faces from 2200 K, with springs that kept the electrode whole and the layers from mixing. r²SCAN took the lowest of 2 such stacks, tried 14 local disturbances on it (none of the last round lowered it by over 0.06 eV), and relaxed its atoms and period. It is one model, and a real interface has many structures.", "method": "Plane-wave PAW DFT, with waves that fade out about a cutoff of 510 eV and end at 561, a shifted 2×2×1 k-mesh and 0.2 eV of Gaussian smearing, extrapolated to none. The meta-GGA r²SCAN relaxed all the atoms. The screened hybrid HSE06, the meta-GGA LAK and the GGA PBEsol are single points on its structures. Each functional's last run had a search for lower electronic states, and a free spin unless a note says otherwise. A hybrid gives the oxide the widest gap of these, and is the least suited to the metal. The learned potential PET-MAD relaxed 14 starts at this site. r²SCAN relaxed 2 of the resulting forms. Before r²SCAN's lowest form was chosen, another learned potential relaxed 64 distortions of the best so far, and r²SCAN relaxed 3 of the new forms that it gave. The lattice is the clean stack's. Every formation energy includes r²SCAN's step to a 4×4×1 mesh, which is −0.01 eV. The oxide's band edges are its bulk's in the same functional, lined up by the potential at its inner atoms. The cell is neutral, so any charge on the defect comes from the electrodes, whose Fermi level sets it. Every value is for this cell's 7.5 × 10¹³ defects per cm², with no correction to a lone defect. Inside the oxide that density favours smaller charges, lowers a positive defect's levels and raises a negative one's. No value has vibrations or temperature.", "known_errors": "Against 10 measured barriers for electrons, in stacks with stoichiometric interfaces, HSE06 was 1.34 eV off on average (42% of their size), mostly too low. That failed our check, as it did no better between like cases than predicting no change. Against 8 measured barriers for electrons, in stacks with oxidised interfaces, HSE06 was 0.80 eV off on average (25% of their size), mostly too low. That failed our check, as it did no better between like cases than predicting no change. A defect's shift of the barrier had the measured sign in 9 of 9 cases in HSE06, as a median over sites, though 7 of those medians were under 0.1 eV. No formation energy or size of a shift was checked. Where this model's barriers differ from a real gate's, a defect inside the oxide can take another charge there, and its energy differs by about its charge times that. In r²SCAN, doubling the cell's area (at one k-point) lowered the formation energies of charged defects inside the oxide by 0.07 to 0.21 eV in HfO₂ (four cases, averaging 3.5% of their mean size) and by 0.4 to 0.5 eV in SiO₂ (three, 23%). It moved two in amorphous Al₂O₃ by −0.1 and +0.7 eV, the second of which had rebuilt the small cell's glass, and two at an interface by up to 0.06 eV. A harder search, from other random starts, agreed within 0.02 eV in 22 of 23 sampled cases, and lowered one O vacancy in a glass by 1.4 eV (23%). Both used only PET-MAD. Further starts from another learned potential lowered 5 of 50 cases by over 0.1 eV, by a median of 0.4 eV (19%) and up to 4.8, and the method says whether this case had those. No search annealed, so a lower form can still be missed, above all in a glass.", "notes": ["In PBEsol the oxide's inner atoms hold a little charge at the Fermi level, in the tails of the electrode's states or in states of their own.", "With a free spin HSE06 makes a false magnet of this electrode (0.12 μB on its average atom), so its values here have no spin.", "In HSE06 and LAK the program warned that some Bader basins are unstable, as they can be in a metal, so those atoms' charges are less sure."], "conventions": "A formation energy exchanges atoms with fcc Al and hcp Ti. A solid element has its r²SCAN structure and no spin, and a hybrid's energy for a metal is a doubtful zero. Edges and peaks count from the Fermi level, and the near atoms' places from the defect, with z rising through the oxide from interface 1 to 2. The barrier runs from the Fermi level to the oxide's conduction edge. The bands' shift fades towards a far electrode because the two are shorted. The barrier's shift follows that of the bands back to the nearer interface, and a positive one raises the electrode's effective work function.", "the_site_in_the_clean_stack_in_r²SCAN": [{"atom": "Ti95", "bonds_angstrom": ["O 1.96", "C 2.14", "Al 2.65", "Al 2.73", "Al 2.91", "Al 3.11"], "bader_charge": 1.27}], "formation_energy_eV": {"HSE06": 1.2, "LAK": 1.05, "r²SCAN": 1.12, "PBEsol": 1.11}, "electron_barrier_of_the_clean_interface_eV": {"HSE06": 0.85, "LAK": 0.69, "r²SCAN": 0.57, "PBEsol": 0.41}, "shift_of_that_barrier_eV": {"HSE06": 0.13, "LAK": 0.15, "r²SCAN": 0.13, "PBEsol": 0.09}, "agreement_of_the_functionals": {"formation_energy": "the same sign in all, with a spread of 0.15 eV, or 13% of its mean size", "shift_of_the_barrier": "the same sign in all, with a spread of 0.06 eV, or 48% of its mean size"}, "relaxed_structure": {"r²SCAN": {"bonds_angstrom": {"Al277": {"O105": 1.82, "C80": 2.07, "Al93": 2.74, "Al94": 2.78}}, "largest_move_of_a_host_atom_angstrom": {"within 5 Å": 0.24, "beyond": 0.09}, "near_atoms_angstrom": {"Al277": [0.0, 0.0, 0.0], "O105": [0.07, -0.15, 1.81], "C80": [-0.12, -0.05, -2.06], "Al93": [-0.13, 2.73, -0.05], "Ti79": [1.25, -1.54, -1.95], "Al94": [2.77, 0.08, -0.22], "Ti59": [-1.59, -1.45, -1.79], "Al87": [-2.83, 0.15, 0.32], "Ti67": [-1.57, 1.36, -1.96], "Ti78": [1.3, 1.42, -2.14], "Al96": [-0.18, -2.98, 0.0], "Hf109": [2.01, -0.24, 2.61], "Hf115": [-1.21, -1.27, 2.96], "O100": [-1.01, -2.89, 1.68], "Ti86": [2.59, 2.76, 0.04], "Ti90": [2.87, -2.66, 0.18], "O103": [2.73, -2.05, 2.19]}}}, "other_minima_without_the_electronic_search": {"r²SCAN": [{"eV_higher": 0.36, "bonded_to": "three Al, two Hf and one C", "spin_in_the_oxide_muB": 0.2}, {"eV_higher": 0.58, "bonded_to": "four Ti, one Al, one C and one O", "spin_in_the_oxide_muB": 0.1}, {"eV_higher": 0.99, "bonded_to": "four Ti, two Al and one O", "spin_in_the_oxide_muB": 0.2}]}, "electrons": {"HSE06": {"oxide_edges_nearest_the_defect_in_the_clean_stack_eV": {"valence": -4.83, "conduction": 0.85}, "bader_charges": {"Al277": 1.53, "O105": -1.57, "C80": -2.6, "Al93": -1.09, "Al94": -1.25}, "their_changes_from_the_clean_stack": {"O105": -0.14, "C80": -0.22, "Al93": 0.07, "Al94": 0.0}, "shift_of_the_oxide's_bands_eV_by_distance_from_that_interface": {"4 Å": 0.09, "7 Å": 0.09, "10 Å": 0.06, "12 Å": 0.04, "15 Å": 0.02}}, "LAK": {"oxide_edges_nearest_the_defect_in_the_clean_stack_eV": {"valence": -4.11, "conduction": 0.69}, "bader_charges": {"Al277": 1.62, "O105": -1.54, "C80": -2.71, "Al93": -1.42, "Al94": -1.52}, "their_changes_from_the_clean_stack": {"O105": -0.14, "C80": -0.23, "Al93": 0.06, "Al94": 0.03}, "spin_on_the_near_atoms_muB": 0.92, "shift_of_the_oxide's_bands_eV_by_distance_from_that_interface": {"4 Å": 0.11, "7 Å": 0.11, "10 Å": 0.08, "12 Å": 0.06, "15 Å": 0.03}}, "r²SCAN": {"oxide_edges_nearest_the_defect_in_the_clean_stack_eV": {"valence": -4.02, "conduction": 0.57}, "bader_charges": {"Al277": 1.52, "O105": -1.54, "C80": -2.53, "Al93": -1.16, "Al94": -1.29}, "their_changes_from_the_clean_stack": {"O105": -0.15, "C80": -0.23, "Al93": 0.06, "Al94": 0.01}, "spin_on_the_near_atoms_muB": 0.91, "shift_of_the_oxide's_bands_eV_by_distance_from_that_interface": {"4 Å": 0.09, "7 Å": 0.1, "10 Å": 0.07, "12 Å": 0.05, "15 Å": 0.02}}, "PBEsol": {"oxide_edges_nearest_the_defect_in_the_clean_stack_eV": {"valence": -3.56, "conduction": 0.41}, "bader_charges": {"Al277": 1.39, "O105": -1.5, "C80": -2.38, "Al93": -0.89, "Al94": -1.01}, "their_changes_from_the_clean_stack": {"O105": -0.16, "C80": -0.23, "Al93": 0.06, "Al94": 0.01}, "spin_on_the_near_atoms_muB": 0.01, "shift_of_the_oxide's_bands_eV_by_distance_from_that_interface": {"4 Å": 0.06, "7 Å": 0.06, "10 Å": 0.04, "12 Å": 0.03, "15 Å": 0.01}}}, "run_times": ["search of the defect's forms with the learned potential PET-MAD (276 atoms): 190 s on 16 vCPUs (AMD EPYC).", "relaxation with r²SCAN (276 atoms): 187 s on 16 vCPUs (AMD EPYC).", "single point with r²SCAN, 2 runs (276 atoms): 1,720 to 3,830 s each on 32 vCPUs (AMD EPYC).", "relaxation with r²SCAN, 6 runs (276 atoms): 1,048 to 2,335 s each on 32 vCPUs (AMD EPYC, AMD EPYC 9755, Intel Xeon).", "relaxations with a learned potential, and not DFT (276 atoms): 10 s on one shared H100.", "single point with r²SCAN, 2 runs (276 atoms): 85 to 86 s each on one H100.", "single point with r²SCAN (276 atoms): 109 s on one H200.", "single point with HSE06, 2 runs (276 atoms): 100 to 821 s each on one H200.", "single point with HSE06 (276 atoms): 101 s on one H100.", "single point with LAK (276 atoms): 1,757 s on 32 vCPUs (AMD EPYC).", "single point with LAK (276 atoms): 93 s on one H100.", "single point with PBEsol (276 atoms): 1,761 s on 32 vCPUs (AMD EPYC).", "single point with PBEsol (276 atoms): 89 s on one H100."]}